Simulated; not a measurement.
{"formula": "Sr(OH)2", "space_group": "Pnma", "property": "point defect", "of": {"defect": "S on O's site", "site": ["O", "4c", 0.3939, 0.25, 0.3473]}, "method": {"name": "r²SCAN supercell at one k-point, searched from several starting structures in PBEsol, corrected for its size, and set against HSE06's band edges", "program": "VASP 6.6.1, with our DFT code for the band edges and the permittivity, and pydefect 0.10.1 for the correction"}, "notes": ["The remaining notes are on the crystal's structure and ground state.", "The gap in r²SCAN is typically 20 to 30% too narrow, by our tests."], "caution": "Some of these results are doubtful; see the notes after them.", "values": {"stable_charges": null, "transition_levels": null, "formation_energy_with_fermi_level_at_valence_band_top_eV": null, "formation_energy_with_fermi_level_in_mid_gap_eV": null}, "structure": {"cell": {"a": 9.833, "b": 3.915, "c": 6.041}, "sites": [["Sr", "4c", 0.1602, 0.25, 0.102], ["O", "4c", 0.3737, 0.25, 0.8706], ["O", "4c", 0.3939, 0.25, 0.3473], ["H", "4c", 0.4093, 0.25, 0.1885], ["H", "4c", 0.4717, 0.25, 0.8718]], "relaxed_in": "r²SCAN", "starting_structure": "a calculated one from the Materials Project"}, "ground_state": {"method": "r²SCAN", "program": "our DFT code", "energy_above_hull_meV_per_atom": 0, "magnetic_order": "none"}, "notes_on_the_results": {"notes": ["Charges from +4 to −2 were calculated, in a supercell of 80 atoms whose images lie 9.9 Å apart. There, at one mean-value k-point, away from Γ, VASP relaxed 24 defect structures with PBEsol, and then, with r²SCAN, the best at each charge that the defect held. A relaxation stops, often at its first step in the second functional, once it is predicted to gain under 4 meV more in the first or 8 meV in the second, and that gain is counted. One that runs out of steps may have up to 50 meV left. The size correction (after Kumagai and Oba) uses a static permittivity of 8.8 to 9.6 by axis. Of two sites it is on the one that is lowest at a charge of 0, by 0.21 eV in PBEsol. Its other charges were started only there, and on another site its levels may differ.", "The band edges are HSE06's, by our DFT code, 5.9 eV apart. Aligned by the mean electrostatic potential, HSE06's valence-band top lies 0.83 eV below r²SCAN's, and its conduction-band bottom 0.34 eV above r²SCAN's, whose gap is 4.75 eV with the supercell's settings. Unless it is said below, a deep level stays put while those edges move, so its depth changes by that edge's shift.", "The defect's levels aren't settled, since at a charge of +4 and +3 a run didn't finish or didn't settle, and at a charge of −2 the whole cell rearranged. Started from the same rearrangement, the perfect supercell gains nothing that matters in PBEsol, so the rearrangement is the defect's own, and reaches too far for this cell.", "The study goes on without counting those runs of the defect, so none of the numbers below is settled. That leaves no calculated state at a charge of −2, though one there may be stable. It may lie far lower, so any formation energy below may be far too high, and any charge beyond those that were calculated is a guess. The perfect crystal itself may gain by the distortion that one of the defect's states sets off. As the Fermi level rises through the gap, the defect's charge goes from +4 to +2, then 0. (+4/+2) lies 1.16 eV above the valence-band top and 4.76 eV below the conduction-band bottom. It takes more than one electron at once (negative U), and there the charge +3 lies 0.29 eV higher. (+2/0) lies 1.80 eV above the valence-band top and 4.12 eV below the conduction-band bottom. It takes more than one electron at once (negative U), and there the charge +1 lies 0.29 eV higher.", "At a charge of 0, it has 1 H at 1.85 Å, where O had 1 H at 0.97 Å, and lies 0.4 Å off the site, and one H atom has moved 1.2 Å away from the defect's site. At a charge of +2, it has 1 O at 1.73 Å and 1 H at 1.90 Å, where O had 1 H at 0.97 Å, and lies 0.6 Å off the site, and one H atom has moved 1.4 Å away from the defect's site. At a charge of +4, it has 2 O at 1.59 Å and 1 H at 1.83 Å, where O had 1 H at 0.97 Å, and lies 0.8 Å off the site, and 3 H atoms have moved 1.3 to 1.5 Å off their sites.", "Formation energy, not settled: 1.70 eV with the Fermi level in mid-gap (−4.22 eV at the valence-band top and 1.70 eV at the conduction-band bottom), under the conditions of growth that favour the defect most, with chemical potentials, counted from the elements at 0 K, of −1.28 eV for S and −2.40 eV for O, in equilibrium with H₂ gas at 1000 K and 1 bar, solid SrS from the Materials Project and solid SrSO₄ from the Materials Project. Where the energy is below zero, the defect would form until it had moved the Fermi level.", "At a charge of +2 the defect can capture an electron from the conduction-band bottom, which frees 3.83 eV. Its luminescence isn't settled, since its levels aren't, so these numbers are only for information. The atoms then move, by 5.7 amu^½ Å in mass-weighted distance, and give 3.10 eV to phonons, so the emission peaks at 0.72 eV. Of that relaxation, 0.48 eV is the correction for the cell's size, mostly for the ions' polarisation beyond it. The motion and its forces are only those within the cell. By the forces that set off that motion, the phonons' mean energy is 61 meV, and so the Huang–Rhys factor is 51. That makes the band 1.02 eV wide at half its height in the cold, and 1.13 eV at 300 K. The two states' parabolas cross 0.04 eV up, which is the classical barrier to capture without light. Any error in HSE06's gap passes into these energies. This capture is at the level (+2/+1), 2.09 eV above the valence-band top and 3.83 eV below the conduction-band bottom. That isn't among the levels above, since the state at a charge of +1 misses being stable by 0.29 eV where it comes nearest. In that state, with one unpaired electron and 67% of the atoms' spin on one S, it has 1 H at 1.92 Å, where O had 1 H at 0.97 Å, and lies 0.4 Å off the site, and one H atom has moved 1.3 Å away from the defect's site.", "At a charge of +4, +3 and −2 at least one starting structure didn't settle, or rearranged the whole cell, and is left out.", "These further numbers aren't settled. A state at a charge of −2 isn't counted, since the whole cell rearranged. If it is counted, then by r²SCAN's own states, at +4, +3, +2, +1, 0 and −2, (0/−2) lies 0.05 eV below the conduction-band bottom.", "No charge more positive than +4 was calculated, though it may reach one, so a level may be missing, and the formation energy too high. An electron that might trap itself beside it wasn't sought. Only the nearest neighbours are listed, so longer bonds may be left out.", "The remaining notes are on the crystal's structure and ground state.", "An estimate puts this formula's other structure higher. It rests on a stored DFT result in ABINIT's r²SCAN, shifted by a fit to the scale of our DFT code's r²SCAN. Only the shift depends on a structure that a learned potential relaxed."], "on_the_method": {"known_error": "This sort of defect wasn't checked systematically, but donors' levels deeper than 0.1 eV were 0.4 eV from measured ones on average, and anion vacancies' 0.6 eV; formation energies were 0.5 eV off for Schottky and Frenkel pairs, nearly all in halides, and a like calculation of neutral oxygen vacancies was 0.8 eV off."}}, "run_times": {"this_property": ["Our DFT code, r²SCAN single point (20 atoms, 40 k-points): 6 s on 4 vCPUs (Intel Xeon).", "Our DFT code, HSE06 single point with band energies (20 atoms, 30 k-points, bands at 2 k-points): 36 s on 16 vCPUs (AMD EPYC).", "Our DFT code, r²SCAN single point with band energies (20 atoms, 96 k-points, bands at 4 k-points): 15 s on 4 vCPUs (Intel Xeon).", "Our DFT code, r²SCAN DFPT Γ-point phonons, permittivity and Born charges with their ground state (20 atoms, 40 k-points, further k-points of its own for the field's response): 32 s on 16 vCPUs (AMD EPYC).", "pydefect, finite-size charge corrections, 35 runs: 1 to 4 s each on 4 vCPUs, summing to 78 s.", "Its runs, timed or not, include those on the perfect crystal, and any on an element, but not those behind its hull of competing phases."]}}